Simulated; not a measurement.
{"formula": "Ba2SnS3F2", "space_group": "Pnma", "property": "large polarons", "method": {"name": "r²SCAN, by Fröhlich's model and Feynman's solution of it, from the band masses, the Born charges and the vibrations at Γ", "program": "dft", "known_error": "In our tests on six simple semiconductors and halides, the electrons' coupling lay within 20% of the value that follows from measurements in five (listed by Devreese, arXiv:cond-mat/0004497) and was half of it in CuCl (whose measured phonon we took from memory), and holes, edges of d or f bands and compounds of Pb, Bi or Po weren't tested."}, "notes": ["Spin–orbit coupling is left out. Where an edge is made of the levels of Sn, other than s levels, it can change that carrier's mass severalfold, and the other values change with the mass.", "Masses are in electron masses, at the polar phonons' energy from each band edge, and α is the Fröhlich coupling. The model leaves out short-range forces, which can trap a carrier whatever its α.", "The remaining notes are on the crystal's structure and ground state.", "The gap in r²SCAN is typically 20 to 30% too narrow, by our tests."], "values": {"electron_frohlich_coupling": 2.87, "electron_polaron_binding_meV": 99, "electron_polaron_mass_m_e": 1.9, "hole_frohlich_coupling": null, "hole_polaron_binding_meV": null, "hole_polaron_mass_m_e": null, "mean_longitudinal_polar_phonon_meV": 33}, "structure": {"cell": {"a": 6.255, "b": 19.333, "c": 6.361}, "sites": [["Ba", "8d", 0.247, 0.076, -0.0025], ["Sn", "4c", 0.3431, 0.25, 0.5838], ["S", "4c", 0.2368, 0.25, 0.9584], ["S", "8d", 0.2568, 0.6373, -0.0159], ["F", "8d", 0.0009, 0.4993, 0.2528]], "relaxed_in": "r²SCAN", "starting_structure": "a measured one from the Crystallography Open Database"}, "ground_state": {"method": "r²SCAN", "program": "dft", "energy_above_hull_meV_per_atom": 0, "magnetic_order": "none"}, "notes_on_the_results": {"notes": ["ε∞ is 4.05 and ε₀ is 9.52, and 1/ε∞ − 1/ε₀, as a mean over directions, is 0.142. The longitudinal polar modes that screen most lie between 21 and 45 meV.", "Electrons, at Γ: the conductivity mass is 1.0, and α uses ⟨√m⟩² = 0.95. Summed over the polar modes, α is 2.87, and with a mean phonon of 33 meV the length √(ħ/2mω) is 11.0 Å. The polaron is bound by 99.0 meV, and its mass is 1.9. By direction and band, the masses run from about 0.61 to 2.5 or more, so one mass stands for them only roughly.", "Holes, at Γ: by our interpolation, one of their bands is flat, or curves the other way, in some direction, so no mass is given, and the model isn't applied.", "Each band within 0.12 eV of an edge is calculated out to 0.4 Å⁻¹ from it, and interpolated smoothly between the calculated directions. The conductivity mass is from the carriers' mean squared speed in those bands, by Boltzmann's weights. Their kT is set to two fifths of the phonons' energy, so that a parabolic band's current would be carried at that energy.", "For the coupling and the range of masses, a band is taken as a parabola in each direction, which understates α and the polaron's mass where it flattens further out. Where it doesn't reach the phonons' energy, the parabola is fitted where it comes nearest to that, and is rough. In the coupling, a split-off band counts by its Boltzmann factor at 300 K, or is left out if it's over 0.04 eV away and flat in some direction. A polaron's mass is the conductivity mass times the factor that Feynman's whole solution gives for the ellipsoid that best fits its band."]}, "run_times": {"this_property": ["r²SCAN DFPT Γ-point phonons, permittivity and Born charges with their ground state (32 atoms, 18 k-points, further k-points of its own for the field's response): 2.7 min on 16 vCPUs (AMD EPYC).", "r²SCAN single point with band energies, 2 runs (32 atoms, 12 k-points): 32 s (bands at 56 k-points) and 98 s (bands at 169 k-points) on 16 vCPUs.", "Together these used 77 vCPU-minutes."]}}